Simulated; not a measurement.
{"formula": "Eu2B5O9Cl", "space_group": "Pnn2", "property": "electric field gradients and quadrupole couplings", "method": {"name": "r²SCAN", "program": "dft", "known_error": "In our tests on 74 crystals, none a known magnet or with a U, 83 quadrupole couplings lay typically 10% from the measured ones, but small ones can be far off, and in four salts with nearly degenerate d orbitals Fe's Mössbauer splittings were mostly 1.6 to 3 times too large."}, "notes": ["The gradients are for atoms at rest. Vzz is the tensor's principal value of largest size. A coupling is the size of eQVzz/h, for the isotope's tabulated quadrupole moment Q (Stone, IAEA, INDC(NDS)-0833, 2021). A site's number counts its element's sites in the structure's order.", "Spin–orbit coupling is left out, which can move the gradients at and beside Eu. In our tests it moved some heavy elements' by next to nothing, and Bi's in Bi₂Se₃ by over half.", "We haven't compared a gradient at Eu with measurement, so the known error doesn't cover it.", "The gradients are those of the magnetic state, whose order, uneven filling of the orbitals or slight distortion can give a site a gradient or an asymmetry that the structure's symmetry forbids. Where it makes a site's atoms differ, the largest is given. An NQR line leaves out the hyperfine field of that order, which would split it.", "The remaining notes are on the crystal's structure and ground state.", "r²SCAN can make the volume of a compound of divalent Eu 5% too small.", "r²SCAN puts europium's filled 4f states too high, so the real gap may be much wider than r²SCAN's.", "r²SCAN can choose the wrong magnetic order, or give one to a crystal that really has none."], "caution": "Some of these results are doubtful; see the notes after them.", "structure": {"cell": {"a": 11.285, "b": 11.379, "c": 6.507}, "sites": [["Eu", "4c", 0.0496, 0.2475, 0], ["Eu", "4c", 0.2406, 0.4729, 0.3389], ["B", "4c", 0.001, 0.7464, 0.4689], ["B", "4c", 0.1744, 0.7265, 0.696], ["B", "4c", 0.1999, 0.8134, 0.344], ["B", "4c", 0.2204, 0.2074, 0.5274], ["B", "4c", 0.2328, 0.037, 0.3032], ["O", "4c", 0.0462, 0.7134, 0.6536], ["O", "4c", 0.0715, 0.79, 0.3163], ["O", "4c", 0.1167, 0.2686, 0.4264], ["O", "4c", 0.179, 0.7548, 0.9139], ["O", "4c", 0.2088, 0.0777, 0.495], ["O", "4c", 0.228, 0.2209, 0.7477], ["O", "4c", 0.2297, 0.9236, 0.2415], ["O", "4c", 0.2275, 0.8178, 0.5651], ["O", "4c", 0.2363, 0.6149, 0.649], ["Cl", "2a", 0, 0, 0.8934], ["Cl", "2b", 0, 0.5, 0.1437]], "relaxed_in": "r²SCAN", "starting_structure": "a measured one from the Crystallography Open Database"}, "values": {"sites": {"Eu1": {"Vzz_1e21_V_per_m2": 19.0, "asymmetry": 0.54, "isotope": "151Eu", "quadrupole_coupling_size_MHz": 416, "highest_NQR_line_MHz": 119}, "Eu2": {"Vzz_1e21_V_per_m2": 15.5, "asymmetry": 0.57, "isotope": "151Eu", "quadrupole_coupling_size_MHz": 339, "highest_NQR_line_MHz": 96.1}, "B1": {"Vzz_1e21_V_per_m2": 2.68, "asymmetry": 0.07, "isotope": "11B", "quadrupole_coupling_size_MHz": 2.63, "highest_NQR_line_MHz": 1.32}, "B2": {"Vzz_1e21_V_per_m2": -0.4, "asymmetry": 0.15, "isotope": "11B", "quadrupole_coupling_size_MHz": 0.392, "highest_NQR_line_MHz": 0.197}, "B3": {"Vzz_1e21_V_per_m2": -0.26, "asymmetry": 0.72, "isotope": "11B", "quadrupole_coupling_size_MHz": 0.251, "highest_NQR_line_MHz": 0.136}, "B4": {"Vzz_1e21_V_per_m2": -0.55, "asymmetry": 0.75, "isotope": "11B", "quadrupole_coupling_size_MHz": 0.54, "highest_NQR_line_MHz": 0.294}, "B5": {"Vzz_1e21_V_per_m2": 2.53, "asymmetry": 0.16, "isotope": "11B", "quadrupole_coupling_size_MHz": 2.48, "highest_NQR_line_MHz": 1.25}, "O1": {"Vzz_1e21_V_per_m2": 7.02, "asymmetry": 0.18, "isotope": "17O", "quadrupole_coupling_size_MHz": 4.34, "highest_NQR_line_MHz": 1.3}, "O2": {"Vzz_1e21_V_per_m2": 7.83, "asymmetry": 0.12, "isotope": "17O", "quadrupole_coupling_size_MHz": 4.85, "highest_NQR_line_MHz": 1.45}, "O3": {"Vzz_1e21_V_per_m2": -8.8, "asymmetry": 1.0, "isotope": "17O", "quadrupole_coupling_size_MHz": 5.45, "highest_NQR_line_MHz": 1.44}, "O4": {"Vzz_1e21_V_per_m2": 8.33, "asymmetry": 0.73, "isotope": "17O", "quadrupole_coupling_size_MHz": 5.15, "highest_NQR_line_MHz": 1.43}, "O5": {"Vzz_1e21_V_per_m2": 7.4, "asymmetry": 0.18, "isotope": "17O", "quadrupole_coupling_size_MHz": 4.58, "highest_NQR_line_MHz": 1.37}, "O6": {"Vzz_1e21_V_per_m2": 8.9, "asymmetry": 0.7, "isotope": "17O", "quadrupole_coupling_size_MHz": 5.51, "highest_NQR_line_MHz": 1.53}, "O7": {"Vzz_1e21_V_per_m2": 8.82, "asymmetry": 0.12, "isotope": "17O", "quadrupole_coupling_size_MHz": 5.46, "highest_NQR_line_MHz": 1.63}, "O8": {"Vzz_1e21_V_per_m2": 8.45, "asymmetry": 0.87, "isotope": "17O", "quadrupole_coupling_size_MHz": 5.23, "highest_NQR_line_MHz": 1.41}, "O9": {"Vzz_1e21_V_per_m2": 7.7, "asymmetry": 0.59, "isotope": "17O", "quadrupole_coupling_size_MHz": 4.77, "highest_NQR_line_MHz": 1.35}, "Cl1": {"Vzz_1e21_V_per_m2": -3.94, "asymmetry": 0.74, "Vzz_axis": "along c", "isotope": "35Cl", "quadrupole_coupling_size_MHz": 7.79, "highest_NQR_line_MHz": 4.24}, "Cl2": {"Vzz_1e21_V_per_m2": 2.57, "asymmetry": 0.01, "Vzz_axis": "at 48° to its shortest bond (to Eu)", "isotope": "35Cl", "quadrupole_coupling_size_MHz": 5.08, "highest_NQR_line_MHz": 2.54}}}, "ground_state": {"method": "r²SCAN", "program": "dft", "energy_above_hull_meV_per_atom": 0, "magnetic_order": "ferromagnetic"}, "notes_on_the_results": {"notes": ["By Löwdin's projections, Cl1's p orbital along the axis of Vzz holds 1.87 electrons, and the two across it 1.79 each on average; Cl2's p orbital along the axis of Vzz holds 1.79 electrons, and the two across it 1.84 each on average. These counts move charge from anions to cations, so they compare only between sites with like neighbours, and to about 0.03 electron. In our tests an imbalance of under 0.2 electron followed the gradient poorly.", "Where the asymmetry is near 1, Vzz's sign and axis say little."]}, "run_times": {"this_property": ["r²SCAN single point with electric field gradients (68 atoms, 54 k-points, spin-polarised): 3.8 min on 16 vCPUs (AMD EPYC).", "r²SCAN single point (68 atoms, 54 k-points, spin-polarised): 6.5 min on 16 vCPUs (AMD EPYC).", "Together these used 2.7 vCPU-hours."]}}